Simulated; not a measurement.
{"formula": "Tl3Tb2DySe6", "space_group": "C2/m", "property": "band gap", "method": {"name": "HSE06, without phonons or spin–orbit coupling, but for the values that name the coupling", "program": "our DFT code", "known_error": "In our tests on six semiconductors with 4f electrons in the core, HSE06's gap was narrower than the measured one, mostly an edge of absorption, by 0.35 eV on average and by up to 0.6."}, "notes": ["HSE06's band edges were sought on its k-mesh, at points where the ground state's bands lie at or near their edges, and where its own levels pointed to a narrower gap. So a place that symmetry doesn't fix is usually taken from those bands, and is only rough.", "Real 4f levels can lie within the gap, and absorb light below it.", "Coordinates of k are in the reciprocal axes of the conventional cell.", "The remaining notes are on the crystal's structure and ground state.", "Tb and Dy are calculated as trivalent, with their 4f electrons held in the core, so those moments and levels are left out. Their PAW files are pslibrary's, regenerated with an added f projector that was set by agreement with VASP.", "The ground state's values with spin–orbit coupling are our DFT code's without it, plus the changes that VASP finds in r²SCAN, since our DFT code can't add it with our PAW files that hold 4f electrons in the core."], "values": {"band_gap_eV": 1.71, "gap_type": "indirect", "valence_top_at": "zone-boundary point k = (0, 0, 0.5)", "conduction_bottom_at": "near k = (0.53, 0.41, −0.44)", "least_direct_gap_eV": 2.23, "least_direct_gap_at": "near k = (0, 0.04, 0.5)", "band_gap_with_spin_orbit_eV": 1.65, "least_direct_gap_with_spin_orbit_eV": 1.99}, "structure": {"cell": {"a": 7.171, "b": 12.421, "c": 8.055, "beta": 107.26}, "sites": [["Tl", "2a", 0, 0, 0], ["Tl", "4g", 0, 0.333, 0], ["Tb", "4h", 0, 0.1666, 0.5], ["Dy", "2d", 0, 0.5, 0.5], ["Se", "4i", 0.2368, 0, 0.7069], ["Se", "8j", 0.2347, 0.334, 0.7064]], "relaxed_in": "r²SCAN+rVV10", "starting_structure": "a calculated one from the Alexandria database"}, "ground_state": {"method": "r²SCAN+rVV10", "program": "our DFT code", "energy_above_hull_meV_per_atom": 0, "band_gap_eV": 1.42, "band_gap_with_spin_orbit_eV": 1.36, "magnetic_order_without_4f_moments": "none"}, "notes_on_the_results": {"notes": ["The gap with spin–orbit coupling is HSE06's, less the 0.06 eV that the coupling takes from the gap in VASP's r²SCAN on this structure. That is only an estimate. The least direct gap with it is estimated in the same way. The coupling can't be added in our DFT code, since our PAW files with 4f electrons in the core are only scalar-relativistic."]}, "run_times": {"this_property": ["Our DFT code, HSE06 single point with band energies (12 atoms, 48 k-points, bands at 5 k-points): 11 min on 16 vCPUs (Intel Xeon)."]}}